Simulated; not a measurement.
{"formula": "Fe4Pt5Zn", "space_group": "P4/mmm", "property": "optical response and colour of a metal", "method": {"name": "r²SCAN", "program": "dft", "known_error": "In our tests on 21 metals, its reflectance near 633 nm missed the measured one by 4 percentage points in the median, but by 19 to 28 in copper, TiN and AuAl₂, and in an earlier test by 38 in VN."}, "notes": ["The spectrum is that of independent particles, without local fields or spin–orbit coupling. The free electrons' damping isn't calculated, but taken as 0.1 eV. The transitions between bands are smeared by 0.1 eV, and their lifetimes, which would smooth peaks and dips, are left out.", "A reflectance is a flat surface's at normal incidence, and the colour is that of its mirror reflection in daylight. They and ε are means over polarisations. The film is free-standing and has that mean ε, and the sunlight is AM1.5G. The sphere is far smaller than the wavelength, and a value for a range is a mean over photon energy.", "These are the figures of the magnetic order that is given, and can change much with that order. The plasma energy and colour can be far off if the moments are false.", "The lowest plasmon is taken as the first energy at which ε₁ rises through zero with an ε₂ under 2, or under 5 if that zero is sharp.", "The remaining notes are on the crystal's structure and ground state.", "r²SCAN puts the magnetic metals Cr, Fe and Co too low in energy beside many of their compounds, so one that has been made can seem unstable, most of all where that element is among its competing phases.", "r²SCAN can give a metal moments that are too large, or that the real one lacks, and can choose the wrong order."], "values": {"unscreened_plasma_energy_of_free_electrons_eV": 6.48, "least_unscreened_plasma_energy_over_polarisations_eV": 6.08, "polarisation_of_plasmon_and_onset": "none, as they are those of the mean ε", "lowest_plasmon_eV": null, "interband_onset_eV": null, "reflectance_percent": {"450 nm": 56, "550 nm": 60, "633 nm": 58, "650 nm": 58}, "permittivity_at_633_nm": {"ε1": 1.3, "ε2": 26}, "interband_ε2": {"0.5 eV": 17, "0.75 eV": 16, "1 eV": 20, "1.25 eV": 20, "1.5 eV": 22, "2 eV": 26, "3 eV": 16, "5 eV": 6.5}, "colour_CIELAB": {"L*": 82, "a*": -3, "b*": 3, "C*": 4}, "sunlight_absorbed_by_an_opaque_piece_percent": 37, "daylight_through_a_10_nm_film_percent": 17, "width_of_hyperbolic_range_eV": 0.0, "absorption_of_a_small_sphere_in_water_um2_per_um3": {"400 to 700 nm": 13, "700 to 1350 nm": 5.6}, "mean_interband_ε2_from_800_to_2500_nm": 19}, "structure": {"cell": {"a": 2.756, "c": 18.362}, "sites": [["Fe", "2g", 0, 0, 0.1004], ["Fe", "2g", 0, 0, 0.301], ["Pt", "1c", 0.5, 0.5, 0], ["Pt", "2h", 0.5, 0.5, 0.2008], ["Pt", "2h", 0.5, 0.5, 0.4003], ["Zn", "1b", 0, 0, 0.5]], "relaxed_in": "r²SCAN", "starting_structure": "a calculated one from the Alexandria database"}, "ground_state": {"method": "r²SCAN", "program": "dft", "energy_above_hull_meV_per_atom": 4, "magnetic_order": "ferromagnetic"}, "notes_on_the_results": {"notes": ["The free electrons' plasma energy is 6.48 eV (6.7 across c and 6.1 along c). The mean ε₁ first rises through zero at 1.47 eV, but with an ε₂ of 24 that is too damped to count as a plasmon. The mean ε has no plasmon up to 24 eV.", "Up to 8 eV, the mean ε₂ of the transitions between bands has a local peak of 27 at 2.1 eV. It is already over 1 at 0.3 eV, the lowest energy that is looked at, so no onset is given.", "At 633 nm, by axis, ε is 3.8 + 28i across c and −3.5 + 22i along c.", "The absorption of a small sphere of it in water has no strong, clear peak between 0.5 and 5 eV, but rises to 78 μm² per μm³ by 5 eV. The sphere's plasmon needs ε₁ near −3.5 and a small ε₂.", "From 1.29 eV to 2.13 eV, ε₁ is negative for one polarisation and positive for another, and that is the widest of several such stretches. But to count as hyperbolic it has to be larger in size than ε₂ in both, and no such range is 0.05 eV wide. Within that stretch it comes nearest at 1.61 eV, where ε is 5.3 + 24i across c and −5.1 + 23i along c."]}, "run_times": {"this_property": ["r²SCAN single point with independent-particle optics (10 atoms, 676 k-points, 338-point k-mesh for the optics, 183 bands, k·p interpolation between the k-points, spin-polarised): 98 s on 16 vCPUs (AMD EPYC)."]}}